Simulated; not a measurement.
{"formula": "LaTiSbO6", "space_group": "Pna2_1", "property": "electric field gradients and quadrupole couplings", "method": {"name": "r²SCAN", "program": "dft", "known_error": "In our tests on 74 crystals, 83 quadrupole couplings of various elements lay typically 10% from the measured ones, and within 25% four times in five, though small ones can be far off."}, "notes": ["The gradients are for atoms at rest. Vzz is the tensor's principal value of largest size. A coupling is the size of eQVzz/h, for the isotope's tabulated quadrupole moment Q (Stone, IAEA, INDC(NDS)-0833, 2021). A site's number counts its element's sites in the structure's order.", "Spin–orbit coupling is left out, which can move the gradients at and beside Sb. In our tests it moved some heavy elements' by next to nothing, and Bi's in Bi₂Se₃ by over half.", "The remaining notes are on the crystal's structure and ground state.", "In a wide-gap oxide of Ti, V, Nb, Ta, Mo or W, the gap in r²SCAN is typically 0 to 15% below the measured edge of absorption, by our tests."], "caution": "Some of these results are doubtful; see the notes after them.", "values": {"sites": {"La": {"Vzz_1e21_V_per_m2": 17.1, "asymmetry": 0.38, "isotope": "139La", "quadrupole_coupling_size_MHz": 85.0, "highest_NQR_line_MHz": 17.9}, "Ti": {"Vzz_1e21_V_per_m2": 2.01, "asymmetry": 0.98, "isotope": "49Ti", "quadrupole_coupling_size_MHz": 12.0, "highest_NQR_line_MHz": 2.31}, "Sb": {"Vzz_1e21_V_per_m2": -2.5, "asymmetry": 0.88, "Vzz_axis": "towards a neighbouring O", "isotope": "121Sb", "quadrupole_coupling_size_MHz": 32.9, "highest_NQR_line_MHz": 8.87}, "O1": {"Vzz_1e21_V_per_m2": 5.42, "asymmetry": 0.7, "isotope": "17O", "quadrupole_coupling_size_MHz": 3.36, "highest_NQR_line_MHz": 0.932}, "O2": {"Vzz_1e21_V_per_m2": 7.15, "asymmetry": 0.41, "isotope": "17O", "quadrupole_coupling_size_MHz": 4.42, "highest_NQR_line_MHz": 1.29}, "O3": {"Vzz_1e21_V_per_m2": 8.83, "asymmetry": 0.27, "isotope": "17O", "quadrupole_coupling_size_MHz": 5.46, "highest_NQR_line_MHz": 1.62}, "O4": {"Vzz_1e21_V_per_m2": 8.76, "asymmetry": 0.36, "isotope": "17O", "quadrupole_coupling_size_MHz": 5.42, "highest_NQR_line_MHz": 1.59}, "O5": {"Vzz_1e21_V_per_m2": 9.51, "asymmetry": 0.43, "isotope": "17O", "quadrupole_coupling_size_MHz": 5.89, "highest_NQR_line_MHz": 1.71}, "O6": {"Vzz_1e21_V_per_m2": 7.39, "asymmetry": 0.58, "isotope": "17O", "quadrupole_coupling_size_MHz": 4.57, "highest_NQR_line_MHz": 1.3}}}, "structure": {"cell": {"a": 10.937, "b": 5.492, "c": 7.552}, "sites": [["La", "4a", 0.0407, 0.0414, 0], ["Ti", "4a", 0.1458, 0.545, 0.2525], ["Sb", "4a", 0.1419, 0.5415, 0.7452], ["O", "4a", 0.0201, 0.2811, 0.2829], ["O", "4a", 0.0282, 0.2649, 0.7136], ["O", "4a", 0.1267, 0.6473, 0.4971], ["O", "4a", 0.1441, 0.4566, 0.0011], ["O", "4a", 0.2052, 0.8704, 0.1978], ["O", "4a", 0.2168, 0.8627, 0.8033]], "relaxed_in": "r²SCAN", "starting_structure": "a guess, made by putting other elements into another crystal's structure, and relaxing or resizing it with learned potentials"}, "ground_state": {"method": "r²SCAN", "program": "dft", "energy_above_hull_meV_per_atom": 0, "magnetic_order": "none"}, "notes_on_the_results": {"notes": ["By Löwdin's projections, Sb's p orbital along the axis of Vzz holds 0.59 electrons, and the two across it 0.59 each on average. These counts move charge from anions to cations, so they compare only between sites with like neighbours, and to about 0.03 electron. In our tests an imbalance of under 0.2 electron followed the gradient poorly.", "Where the asymmetry is near 1, Vzz's sign and axis say little."]}, "run_times": {"this_property": ["r²SCAN single point with electric field gradients (36 atoms, 96 k-points): 49 s on 16 vCPUs (Intel Xeon).", "r²SCAN single point (36 atoms, 96 k-points): 24 s on 16 vCPUs (AMD EPYC).", "Together these used 19 vCPU-minutes."]}}